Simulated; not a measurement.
{"formula": "LaRh4O8", "space_group": "R-3m", "property": "core-level shift in X-ray photoemission", "of": {"line": "O 1s", "reference": "IrO₂, in space group 136"}, "method": {"name": "r²SCAN without spin–orbit coupling, with a core electron lifted to the Fermi level on one atom in a supercell of 52 atoms, and the valence electrons relaxed (ΔSCF). Our own script subtracts the reference crystal's result", "program": "VASP 6.6.1", "known_error": "Our only tests on magnets were ten lines of Fe, Co, Ni, NiO, Co₃Sn₂S₂, CuBi₂O₄ and VN (to which r²SCAN gives moments), of which divalent Cu's lay 1.5 eV below the measured one, and the others from 0.7 below to 0.4 above, while in ionic oxides without moments most lines were about 1 eV too high."}, "notes": ["The spins were started in the crystal's ferromagnetic order. The reference, IrO₂, is calculated with no moments allowed, so any shift includes what the moments themselves do.", "The sites of O are numbered as the structure lists them, and a value without a site is the mean over its atoms.", "A positive shift is a higher binding energy than the reference's. The initial-state part is from the level's depth in the ground state, and the screening part is positive where the hole is screened less well than in the reference. Satellites, vibrations and surfaces are left out.", "The level's depth is from the crystal's own cell, and the screening part from two runs of the supercell with the same settings, with the hole and without. There the hole's atom is a species of its own, and the others may have softer PAW files.", "The reference was calculated at its measured structure.", "The remaining notes are on the crystal's structure and ground state.", "Without a U, r²SCAN can turn an insulating oxide or halide with moments into a metal.", "r²SCAN can give a metal moments that are too large, or that the real one lacks, and can choose the wrong order."], "caution": "Some of these results are doubtful; see the notes after them.", "values": {"binding_energy_from_the_fermi_level_eV": 529.3, "binding_energy_shift_eV": -0.7, "initial_state_part_eV": -0.8, "screening_part_eV": 0.11, "binding_energy_from_the_fermi_level_by_site_eV": {"O1": 528.69, "O2": 529.51}, "binding_energy_shift_by_site_eV": {"O1": -1.31, "O2": -0.49}, "initial_state_part_by_site_eV": {"O1": -1.0, "O2": -0.74}, "screening_part_by_site_eV": {"O1": -0.31, "O2": 0.24}, "counted_from": "the Fermi level", "reference_counted_from": "the Fermi level"}, "structure": {"cell": {"a": 6.156, "c": 16.311}, "sites": [["La", "3a", 0, 0, 0], ["Rh", "3b", 0, 0, 0.5], ["Rh", "9d", 0.5, 0, 0.5], ["O", "6c", 0, 0, 0.2228], ["O", "18h", 0.1664, 0.8336, 0.5626]], "relaxed_in": "r²SCAN", "starting_structure": "a calculated one from the Alexandria database"}, "ground_state": {"method": "r²SCAN", "program": "our DFT code", "energy_above_hull_meV_per_atom": 60, "magnetic_order": "ferromagnetic", "kind_of_order_is_decided_in_this_method": false}, "notes_on_the_results": {"notes": ["A magnetic oxide or halide that has no gap here may be a false metal, whose orbitals can rearrange throughout the supercell once the hole lowers the symmetry, and so make the hole too cheap. A cell of 13 atoms gives the same cost within 0.1 eV, which shows no sign of such a rearrangement. It doesn't tell whether the real crystal has a gap.", "The remaining notes are on the crystal's structure and ground state.", "The magnetic order is undecided, since a rougher run with opposed spins, which are slight within the atomic spheres, ended near or below parallel spins and wasn't followed up.", "The ground state's Fermi level lies about 0.3 eV below a gap of about 1.5 eV, with 1 hole between them for every 13 atoms."]}, "run_times": {"this_property": ["VASP, r²SCAN ground state with its core levels, 2 runs: 61 s (6 atoms, 1,408 k-points) and 8.0 min (13 atoms, 8×8×8 k-mesh, spin-polarised) on 16 vCPUs.", "VASP, r²SCAN ΔSCF core-level binding energy from a ground state and a core-hole run, 5 runs: from 2.0 min (13 atoms, 5×5×5 k-mesh, spin-polarised) to 90 min (52 atoms, 32 k-points, spin-polarised) on 16 vCPUs, summing to 2.5 h.", "Together these used 43 vCPU-hours.", "Its runs, timed or not, include those on its reference."]}}